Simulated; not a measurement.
{"formula": "C19H13BrO3S", "space_group": "P-1", "property": "band gap", "method": {"name": "HSE06, without phonons or spin–orbit coupling, but for the values that name the coupling", "program": "dft", "known_error": ""}, "notes": ["HSE06's band edges were sought on its k-mesh, at points where the ground state's bands lie at or near their edges, and where its own levels pointed to a narrower gap. So a place that symmetry doesn't fix is usually taken from those bands, and is only rough.", "Coordinates of k are in the reciprocal axes of the conventional cell."], "values": {"band_gap_eV": 3.54, "gap_type": "indirect", "valence_top_at": "zone-boundary point k = (0.5, 0, 0)", "conduction_bottom_at": "Γ", "least_direct_gap_eV": 3.59, "least_direct_gap_at": "near k = (0.16, 0, −0.1)", "band_gap_with_spin_orbit_eV": 3.54}, "structure": {"cell": {"a": 7.837, "b": 7.852, "c": 12.946, "alpha": 107.21, "beta": 93.37, "gamma": 92.21}, "sites": [["C", "2i", 0.0043, 0.2269, 0.0968], ["C", "2i", 0.0361, 0.5503, 0.1474], ["C", "2i", 0.1038, 0.3859, 0.1386], ["C", "2i", 0.1342, 0.4453, 0.8879], ["C", "2i", 0.1366, 0.7962, 0.6019], ["C", "2i", 0.1515, 0.7976, 0.4949], ["C", "2i", 0.1659, 0.7671, 0.9373], ["C", "2i", 0.182, 0.6546, 0.6364], ["C", "2i", 0.2116, 0.6514, 0.4215], ["C", "2i", 0.2345, 0.6034, 0.9308], ["C", "2i", 0.2444, 0.5034, 0.5623], ["C", "2i", 0.258, 0.5001, 0.4516], ["C", "2i", 0.2943, 0.3592, 0.5999], ["C", "2i", 0.3205, 0.343, 0.3807], ["C", "2i", 0.3538, 0.2744, 0.267], ["C", "2i", 0.3572, 0.2105, 0.5317], ["C", "2i", 0.3667, 0.2081, 0.4242], ["C", "2i", 0.4174, 0.1081, 0.2518], ["C", "2i", 0.4837, 0.97, 0.1617], ["H", "2i", 0.0599, 0.1005, 0.0912], ["H", "2i", 0.1181, 0.6714, 0.1777], ["H", "2i", 0.1173, 0.9125, 0.4701], ["H", "2i", 0.1887, 0.319, 0.8842], ["H", "2i", 0.1715, 0.6556, 0.7196], ["H", "2i", 0.2277, 0.6557, 0.34], ["H", "2i", 0.2451, 0.8901, 0.9685], ["H", "2i", 0.2843, 0.3701, 0.6846], ["H", "2i", 0.3665, 0.5997, 0.9591], ["H", "2i", 0.3988, 0.1006, 0.5595], ["H", "2i", 0.3774, 0.0317, 0.8239], ["H", "2i", 0.4574, 0.9956, 0.085], ["H", "2i", 0.43, 0.8381, 0.159], ["O", "2i", 0.3826, 0.2518, 0.0654], ["O", "2i", 0.4027, 0.554, 0.1998], ["O", "2i", 0.4251, 0.068, 0.3469], ["S", "2i", 0.3267, 0.3737, 0.1635], ["Br", "2i", 0.0531, 1.0011, 0.702]], "relaxed_in": "r²SCAN+rVV10", "starting_structure": "a measured one from the Crystallography Open Database"}, "ground_state": {"method": "r²SCAN+rVV10", "program": "dft", "energy_above_hull_meV_per_atom": 237, "band_gap_eV": 2.89, "magnetic_order": "none"}, "notes_on_the_results": {"notes": ["Spin–orbit coupling doesn't change the gap in r²SCAN on this structure, and so is taken not to change HSE06's."]}, "run_times": {"this_property": ["HSE06 single point with band energies (74 atoms, 12 k-points, bands at 7 k-points): 67 s on 32 vCPUs (Intel Xeon).", "r²SCAN single point, 2 runs (74 atoms): 15 s (12 k-points) and 35 s (60 k-points) on 16 vCPUs (Intel Xeon).", "r²SCAN single point with band energies, 2 runs (74 atoms, 12 k-points): 39 s (bands at 66 k-points) and 65 s (bands at 80 k-points) on 16 vCPUs (Intel Xeon).", "r²SCAN+SOC single point with band energies (74 atoms, 12 k-points, with a search for the band edges over many further k-points): 58 s on 16 vCPUs (Intel Xeon).", "Together these used 92 vCPU-minutes.", "Of these, the runs added for a study of the band edges with spin–orbit coupling (methods run: r²SCAN, r²SCAN+SOC) used 57 vCPU-minutes.", "A calculation may also rest on runs that weren't added for it."]}}